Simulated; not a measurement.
{"formula": "PdCuAuZn", "space_group": "F-43m", "property": "relaxed structure and formation energy", "method": {"name": "r²SCAN", "program": "dft", "known_error": "On alloys and other crystals with few anions or none in our tests, it missed measured formation enthalpies by 0.05 eV per atom and volumes by 1.5% on average. Its competing phases and elements may have used any of our builds. Put on one zero, their energies agreed within 0.13 meV per atom in nine of ten, but about one magnetic run in fifty ended in another state."}, "notes": ["A learned potential took the relaxation's first steps, and DFT finished it. No distortion of lower symmetry was looked for, except any that an order of spins or orbitals brings, so the crystal may be unstable against one.", "The values with spin–orbit coupling rest on a further run, with no atom moved. All the others leave it out.", "The hull is built from a list of measured and predicted phases of these elements, in the same method. Most of those were relaxed by a learned potential and then loosely by DFT, which in a few left the potential's cell as it was.", "In our tests the cohesive energies of 22 transition metals missed by 0.4 eV per atom on average, and a compound carries its elements' errors in proportion.", "The states at the Fermi level are averaged over about 0.1 eV.", "The formation energy is relative to fcc Pd (ferromagnetic in r²SCAN, unlike the real metal; the moments lower that metal by about 10 meV per Pd atom), fcc Cu, fcc Au and hcp Zn.", "Our list of phases has no other structure of this formula, so none was compared."], "caution": "Some of these results are doubtful; see the notes after them.", "structure": {"cell": {"a": 6.106}, "sites": [["Pd", "4a", 0, 0, 0], ["Cu", "4c", 0.25, 0.25, 0.25], ["Au", "4b", 0.5, 0.5, 0.5], ["Zn", "4d", 0.75, 0.75, 0.75]], "relaxed_in": "r²SCAN", "before_relaxation": {"source": "a calculated one from the Alexandria database", "space_group": "F-43m", "cell": {"a": 6.192}, "sites": [["Pd", "4a", 0, 0, 0], ["Cu", "4c", 0.25, 0.25, 0.25], ["Au", "4b", 0.5, 0.5, 0.5], ["Zn", "4d", 0.75, 0.75, 0.75]]}}, "values": {"formation_energy_eV_per_atom": -0.287, "energy_above_hull_meV_per_atom": 39, "cohesive_energy_eV_per_atom": 3.51, "band_gap_eV": 0.0, "states_at_fermi_level_per_eV_per_atom": 0.33, "unenhanced_sommerfeld_coefficient_mJ_per_K2_per_mol_of_atoms": 0.77, "density_g_per_cm3": 12.61, "volume_Å3_per_atom": 14.23, "magnetic_order": "none", "formation_energy_with_spin_orbit_eV_per_atom": -0.293, "band_gap_with_spin_orbit_eV": 0.0, "states_at_fermi_level_with_spin_orbit_per_eV_per_atom": 0.33, "dimensions_of_bonding": 3, "is_polar": false, "nearest_neighbours_Å": {"Au–Zn": 2.64, "Cu–Au": 2.64, "Pd–Cu": 2.64}, "neighbours": {"Pd": "4 Cu at 2.64 Å, 4 Zn at 2.64 Å and 6 Au at 3.05 Å", "Cu": "4 Pd at 2.64 Å, 4 Au at 2.64 Å and 6 Zn at 3.05 Å", "Au": "4 Cu at 2.64 Å, 4 Zn at 2.64 Å and 6 Pd at 3.05 Å", "Zn": "4 Au at 2.64 Å, 4 Pd at 2.64 Å and 6 Cu at 3.05 Å"}, "lowest_mixture_of_other_formulas": [{"formula": "CuAu", "space_group": "P4/mmm", "share_of_atoms": 0.5, "formation_energy_eV_per_atom": -0.055, "structure_is_from": "the Materials Project"}, {"formula": "PdZn", "space_group": "P4/mmm", "share_of_atoms": 0.5, "formation_energy_eV_per_atom": -0.596, "structure_is_from": "the Materials Project"}], "energy_above_that_mixture_meV_per_atom": 39}, "notes_on_the_results": {"notes": ["In a separate calculation of its elastic constants at 0 K, a strain lowered the structure's energy, so it came out mechanically unstable. These values are for it undistorted.", "No lower state came from starting with parallel spins."]}, "run_times": {"relaxation_and_ground_state": ["The learned potential PET-MAD, first guess at the structure, which DFT may not use (4 atoms): 11 s on 4 vCPUs (AMD EPYC).", "r²SCAN single point, 4 runs (4 atoms): from 5 s (6×6×6 k-mesh, spin-polarised) to 5 s (8×8×8 k-mesh, spin-polarised, light settings) on 4 vCPUs (AMD EPYC), summing to 20 s.", "r²SCAN relaxation, 2 runs (4 atoms, 4 steps): 8 s (9×9×9 k-mesh) and 21 s (16×16×16 k-mesh) on 4 vCPUs (AMD EPYC).", "r²SCAN single point with band energies (4 atoms, 9×9×9 k-mesh, bands at 132 k-points): 8 s on 4 vCPUs (AMD EPYC).", "r²SCAN single point with density of states (4 atoms, 13×13×13 k-mesh): 12 s on 4 vCPUs (AMD EPYC).", "r²SCAN+SOC single point with density of states (4 atoms, 13×13×13 k-mesh): 12 s on 16 vCPUs (AMD EPYC).", "Together these used 8.5 vCPU-minutes."]}}